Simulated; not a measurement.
{"material": "amorphous Si₀.₇Hf₀.₃O₂ on SiGe", "family": "amorphous insulators on silicon, germanium and other cubic channels", "design": {"channel": "SiGe", "host": "Si", "guest": "Hf", "share": 0.3, "nitrogen": 0}, "what": "one cell of amorphous Si₀.₇Hf₀.₃O₂", "formula": "Hf11O74Si26", "method": "Quenched from the melt with the learned potential PET-MAD, which also gave the vibrations, and relaxed with its cell in r²SCAN (our DFT code). The gap with vibrations is from one snapshot, so its difference from the gap at rest is noisy. A gap is at Γ. It passes over one filled level for every 20 anions, and up to as many empty ones that are spread over fewer than ten atoms. The optical permittivity is from r²SCAN in VASP.", "check_against_measurements": {"summary": "This method failed its check, against internal photoemission from one group on 12 channels and photoemission from seven groups on silicon. Between channels, a change in the insulator's conduction edge over the channel's valence edge was 0.68 eV off (root mean square), where 0.5 was allowed and predicting no change gives 0.70. A change of insulator was 0.69 eV off for electrons, against 0.64, and 0.87 for holes, against 0.92. Without silica, both were about twice as far off as predicting no change. Against internal photoemission, the conduction edges of insulators other than silica lay 0.5 eV too low on silicon, on average, and 0.5 eV too high on germanium. Barriers for holes were 0.7 eV too high on average, and Al₂O₃'s and HfO₂'s on silicon 0.9 to 2.3 eV too high. Nine of the alloy channels weren't compared, SiGe among them. The channel's gap, which the barrier for electrons subtracts, is unchecked, as are the density, the permittivity and the bonds.", "properties": {}}, "caveats": ["By our own rule, a cell is partly crystallised if its cations' strongest Bragg peak is over half a perfect crystal's. Glassy ones have 0.15 to 0.4 of it, and some lie between.", "The hybrid's gaps of these glasses can miss those of real films by about 2 eV either way. Silica's is 9.9 eV against a measured 8.9 (Afanas'ev and Stesmans, 2000)."], "quench_ps": 13.8, "partly_crystallised": false, "density_g_cm3": 3.589, "optical_permittivity_zz": 2.383, "gap_ev": {"r2scan": 5.338, "hse06": 6.485, "dielectric_dependent_pbe0": 8.958, "dielectric_dependent_pbe0_with_vibrations": 8.832}, "cations": {"Hf": {"anions_around": 5.0, "median_bond_angstrom": 1.978}, "Si": {"anions_around": 4.0, "median_bond_angstrom": 1.617}}, "largest_force_left_ev_angstrom": 0.032, "structure_from_learned_potential": {"lattice_angstrom": [[12.159, 0.0, 0.0], [0.0, 12.159, 0.0], [0.0, 0.0, 12.159]], "sites_fractional": [["Si", 0.1137, 0.7872, 0.8956], ["O", 0.6716, 0.2687, 0.0517], ["O", 0.9274, 0.2919, 0.7727], ["Si", 0.0683, 0.0177, 0.4469], ["Si", 0.375, 0.7142, 0.6164], ["Si", 0.9701, 0.4032, 0.5059], ["O", 0.5534, 0.2569, 0.4718], ["Si", 0.1779, 0.0532, 0.1461], ["Si", 0.2619, 0.6168, 0.2498], ["O", 0.1597, 0.5317, 0.2546], ["Hf", 0.6393, 0.765, 0.3835], ["O", 0.0544, 0.0946, 0.1723], ["O", 0.6557, 0.6343, 0.8285], ["Hf", 0.9071, 0.1186, 0.1121], ["Si", 0.7823, 0.3404, 0.074], ["Hf", 0.4986, 0.6254, 0.8092], ["O", 0.1366, 0.1195, 0.394], ["O", 0.1816, 0.922, 0.1858], ["Si", 0.4303, 0.5698, 0.4335], ["O", 0.6381, 0.3256, 0.7009], ["O", 0.1367, 0.9081, 0.8485], ["O", 0.9949, 0.7916, 0.9588], ["O", 0.431, 0.3176, 0.6387], ["Si", 0.9558, 0.2996, 0.9043], ["O", 0.9441, 0.7473, 0.5575], ["O", 0.299, 0.2806, 0.9199], ["Hf", 0.0237, 0.1752, 0.6565], ["O", 0.8107, 0.0498, 0.9987], ["O", 0.3385, 0.9054, 0.3337], ["O", 0.4955, 0.714, 0.6705], ["O", 0.2538, 0.5288, 0.9575], ["O", 0.9391, 0.0073, 0.4162], ["O", 0.6491, 0.895, 0.277], ["O", 0.4962, 0.2613, 0.8444], ["Si", 0.4163, 0.2272, 0.9452], ["Si", 0.5712, 0.2297, 0.1269], ["O", 0.7568, 0.712, 0.6518], ["O", 0.3532, 0.6153, 0.5312], ["O", 0.8673, 0.6694, 0.8342], ["O", 0.0372, 0.6392, 0.3981], ["Si", 0.0393, 0.5367, 0.3117], ["O", 0.3391, 0.2836, 0.4401], ["O", 0.0432, 0.308, 0.5628], ["O", 0.3457, 0.037, 0.4968], ["Si", 0.2087, 0.865, 0.3008], ["Si", 0.7383, 0.979, 0.9163], ["O", 0.7904, 0.8574, 0.9025], ["O", 0.5652, 0.0916, 0.1287], ["O", 0.4285, 0.0926, 0.9566], ["O", 0.0575, 0.3817, 0.9227], ["Hf", 0.8059, 0.6002, 0.1682], ["O", 0.8404, 0.9209, 0.6455], ["O", 0.7634, 0.8357, 0.4692], ["Hf", 0.5017, 0.9647, 0.258], ["O", 0.073, 0.0423, 0.5769], ["O", 0.8477, 0.1475, 0.636], ["Si", 0.8284, 0.8037, 0.5869], ["O", 0.9509, 0.5611, 0.2172], ["O", 0.7903, 0.5004, 0.7199], ["O", 0.4817, 0.4684, 0.7807], ["O", 0.844, 0.3518, 0.956], ["O", 0.9881, 0.1808, 0.9603], ["O", 0.8318, 0.0192, 0.2158], ["Si", 0.8687, 0.7554, 0.9361], ["O", 0.9603, 0.0485, 0.7776], ["O", 0.1368, 0.6606, 0.5935], ["O", 0.7476, 0.4589, 0.1206], ["O", 0.4611, 0.2714, 0.0657], ["O", 0.3144, 0.6364, 0.131], ["Si", 0.7681, 0.6257, 0.757], ["Si", 0.2988, 0.6473, 0.9996], ["Si", 0.8433, 0.037, 0.7125], ["Si", 0.4449, 0.3278, 0.5068], ["O", 0.685, 0.1102, 0.3847], ["O", 0.1882, 0.4964, 0.736], ["Hf", 0.2941, 0.1417, 0.3783], ["Si", 0.3855, 0.916, 0.4669], ["O", 0.1324, 0.9051, 0.4023], ["Hf", 0.7899, 0.99, 0.3602], ["O", 0.5116, 0.8932, 0.4266], ["Hf", 0.0988, 0.0649, 0.8799], ["O", 0.2106, 0.7449, 0.9777], ["O", 0.2762, 0.1133, 0.2157], ["O", 0.7388, 0.0364, 0.7949], ["Hf", 0.7951, 0.3443, 0.6782], ["O", 0.8426, 0.3663, 0.5261], ["O", 0.3594, 0.5649, 0.3226], ["Si", 0.0223, 0.6433, 0.5297], ["O", 0.5309, 0.6541, 0.4197], ["O", 0.1389, 0.1783, 0.7729], ["O", 0.456, 0.9236, 0.1066], ["O", 0.2184, 0.7342, 0.2964], ["O", 0.6092, 0.9668, 0.9521], ["O", 0.8599, 0.2677, 0.1531], ["O", 0.474, 0.1098, 0.3323], ["Si", 0.5813, 0.1886, 0.3638], ["O", 0.0075, 0.4253, 0.3787], ["O", 0.5905, 0.2654, 0.2536], ["O", 0.3439, 0.8286, 0.5558], ["Si", 0.5136, 0.3441, 0.7418], ["Si", 0.5107, 0.0143, 0.0254], ["Hf", 0.2053, 0.4061, 0.8715], ["O", 0.8201, 0.6998, 0.0461], ["O", 0.1906, 0.0626, 0.0149], ["O", 0.1022, 0.6908, 0.8031], ["O", 0.7226, 0.6711, 0.2857], ["O", 0.4744, 0.4511, 0.4687], ["O", 0.416, 0.6701, 0.9407], ["O", 0.9778, 0.5235, 0.5676], ["O", 0.3012, 0.6833, 0.7245], ["Si", 0.1779, 0.6267, 0.7156]]}, "structure_after_r2scan": {"lattice_angstrom": [[12.314, 0.36, 0.017], [0.36, 11.809, 0.199], [0.017, 0.199, 12.35]], "sites_fractional": [["Si", 0.1077, 0.7749, 0.8987], ["O", 0.662, 0.2877, 0.0491], ["O", 0.9157, 0.292, 0.7804], ["Si", 0.0695, 0.032, 0.4411], ["Si", 0.3743, 0.7181, 0.6115], ["Si", 0.9654, 0.4112, 0.5086], ["O", 0.5528, 0.2533, 0.4609], ["Si", 0.1819, 0.0589, 0.1443], ["Si", 0.2674, 0.6091, 0.252], ["O", 0.1665, 0.5281, 0.2681], ["Hf", 0.6475, 0.7647, 0.3949], ["O", 0.0555, 0.0916, 0.1713], ["O", 0.6476, 0.6375, 0.8262], ["Hf", 0.9055, 0.1014, 0.1165], ["Si", 0.7756, 0.3404, 0.0832], ["Hf", 0.4944, 0.6188, 0.8046], ["O", 0.1333, 0.1395, 0.3929], ["O", 0.1997, 0.9235, 0.1823], ["Si", 0.4367, 0.5753, 0.4289], ["O", 0.6401, 0.3139, 0.6916], ["O", 0.1256, 0.9036, 0.863], ["O", 0.991, 0.7674, 0.9596], ["O", 0.4355, 0.3052, 0.6338], ["Si", 0.9458, 0.3005, 0.9083], ["O", 0.9469, 0.7596, 0.5621], ["O", 0.2994, 0.2704, 0.9019], ["Hf", 0.0251, 0.1708, 0.6603], ["O", 0.8119, 0.0388, 0.0055], ["O", 0.344, 0.9017, 0.3381], ["O", 0.4935, 0.7085, 0.6638], ["O", 0.2474, 0.5099, 0.9627], ["O", 0.9401, 0.0276, 0.4146], ["O", 0.6495, 0.8919, 0.2847], ["O", 0.5009, 0.2487, 0.8369], ["Si", 0.418, 0.2216, 0.9348], ["Si", 0.5631, 0.2391, 0.117], ["O", 0.7604, 0.7189, 0.658], ["O", 0.3543, 0.6339, 0.5153], ["O", 0.8595, 0.6509, 0.8428], ["O", 0.0374, 0.6492, 0.3993], ["Si", 0.0446, 0.5433, 0.3172], ["O", 0.3412, 0.2997, 0.4363], ["O", 0.0367, 0.311, 0.5717], ["O", 0.3395, 0.0509, 0.4851], ["Si", 0.2179, 0.8675, 0.3006], ["Si", 0.7428, 0.9784, 0.9186], ["O", 0.7973, 0.8548, 0.8924], ["O", 0.5679, 0.0966, 0.1244], ["O", 0.4312, 0.0846, 0.9584], ["O", 0.0493, 0.3758, 0.9205], ["Hf", 0.8115, 0.6021, 0.1791], ["O", 0.8352, 0.9309, 0.651], ["O", 0.7657, 0.8462, 0.4759], ["Hf", 0.5014, 0.9632, 0.2637], ["O", 0.0759, 0.0439, 0.571], ["O", 0.8471, 0.1578, 0.6383], ["Si", 0.8286, 0.8124, 0.5936], ["O", 0.9611, 0.5697, 0.2188], ["O", 0.7802, 0.4978, 0.7179], ["O", 0.486, 0.4619, 0.7691], ["O", 0.842, 0.358, 0.9708], ["O", 0.9784, 0.1737, 0.9644], ["O", 0.8492, 0.9856, 0.2187], ["Si", 0.8655, 0.7421, 0.9375], ["O", 0.961, 0.0488, 0.7776], ["O", 0.1383, 0.6594, 0.5897], ["O", 0.7535, 0.4593, 0.1411], ["O", 0.4547, 0.2769, 0.0489], ["O", 0.3124, 0.6181, 0.1306], ["Si", 0.7621, 0.6238, 0.7609], ["Si", 0.2952, 0.6271, 0.001], ["Si", 0.8429, 0.0452, 0.7191], ["Si", 0.4473, 0.3288, 0.5045], ["O", 0.685, 0.114, 0.3582], ["O", 0.1925, 0.4906, 0.7344], ["Hf", 0.2875, 0.1627, 0.371], ["Si", 0.3851, 0.9238, 0.4683], ["O", 0.1357, 0.9167, 0.393], ["Hf", 0.798, 0.9896, 0.361], ["O", 0.5123, 0.898, 0.4353], ["Hf", 0.0962, 0.0658, 0.8884], ["O", 0.205, 0.73, 0.9789], ["O", 0.2709, 0.1236, 0.214], ["O", 0.7424, 0.0514, 0.8037], ["Hf", 0.7927, 0.3398, 0.6709], ["O", 0.8398, 0.3797, 0.5221], ["O", 0.3691, 0.5552, 0.3213], ["Si", 0.0237, 0.6505, 0.5295], ["O", 0.5334, 0.658, 0.4049], ["O", 0.1364, 0.1744, 0.7758], ["O", 0.4702, 0.9191, 0.1144], ["O", 0.2266, 0.7324, 0.2963], ["O", 0.6179, 0.9633, 0.9571], ["O", 0.841, 0.2468, 0.1604], ["O", 0.47, 0.1159, 0.3243], ["Si", 0.5748, 0.1936, 0.3488], ["O", 0.01, 0.4308, 0.3853], ["O", 0.5715, 0.2782, 0.2413], ["O", 0.3409, 0.8446, 0.5639], ["Si", 0.5167, 0.3327, 0.7327], ["Si", 0.5196, 0.011, 0.0308], ["Hf", 0.1954, 0.3983, 0.8702], ["O", 0.8129, 0.6987, 0.05], ["O", 0.1937, 0.0716, 0.0147], ["O", 0.1052, 0.6902, 0.7976], ["O", 0.7418, 0.6711, 0.3051], ["O", 0.4826, 0.4568, 0.4821], ["O", 0.4078, 0.6473, 0.9371], ["O", 0.9742, 0.5324, 0.5683], ["O", 0.3025, 0.6771, 0.7161], ["Si", 0.1811, 0.6253, 0.7105]]}, "run_times": ["r²SCAN and HSE06 on the channel's crystal in our DFT code (8 atoms): 40 s on 16 vCPUs (AMD EPYC).", "melt, quench and vibrations of the glass with PET-MAD, 6 runs (111 atoms): 2,100 to 2,562 s each on 4 vCPUs (AMD EPYC).", "r²SCAN relaxation of the glass in our DFT code, 6 runs (111 atoms): 136 to 384 s each on 16 vCPUs (AMD EPYC, Intel Xeon).", "levels of the glass in our DFT code, once with HSE06 and twice with dielectric-dependent PBE0, 6 runs (111 atoms): 381 to 595 s each on 16 vCPUs (AMD EPYC, Intel Xeon).", "melt and quench of the insulator on the channel with PET-MAD, 10 runs (233 atoms): 739 to 1,615 s each on 16 vCPUs (AMD EPYC, Intel Xeon).", "r²SCAN relaxation of the stack in our DFT code, 10 runs (233 atoms): 182 to 507 s each on 16 vCPUs (AMD EPYC, Intel Xeon)."]}